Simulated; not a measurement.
{"formula": "Lu3Al5O12", "space_group": "Ia-3d", "property": "lattice thermal conductivity", "of": {"temperature_K": 600}, "method": {"name": "the phonons' Boltzmann equation with three-phonon, four-phonon and isotope scattering, and wave-like tunnelling between branches, on forces from r²SCAN", "program": "The DFT code, phono3py 4.13 and FourPhonon 1.3, with our own scripts for the force constants", "known_error": "Our test against measurement left out runs that failed such a check."}, "notes": ["The crystal is taken as perfectly ordered, and any mixing of its elements on one kind of site, as in a solid solution, would usually lower the conductivity, and greatly if their masses differ widely.", "Wavevectors q are in the reciprocal axes of the conventional cell.", "The remaining notes are on the crystal's structure and ground state.", "The gap in r²SCAN is typically 20 to 30% too narrow, by our tests."], "caution": "Some of these results are doubtful; see the notes after them.", "structure": {"cell": {"a": 11.898}, "sites": [["Lu", "24c", 0.125, 0, 0.25], ["Al", "16a", 0, 0, 0], ["Al", "24d", 0.375, 0, 0.25], ["O", "96h", 0.0298, 0.0522, 0.6495]], "relaxed_in": "r²SCAN", "starting_structure": "a calculated one from the Materials Project"}, "values": {"conductivity_W_per_m_K": null}, "measured": ["The measured thermal conductivity of the lattice is 9.6 W/(m K), on a single crystal (quoted by Swanson, thesis, 2021).", "Defects scatter too, so a real sample's value tends to lie below a perfect crystal's."], "ground_state": {"method": "r²SCAN", "program": "dft", "energy_above_hull_meV_per_atom": 0, "magnetic_order": "none"}, "notes_on_the_results": {"notes": ["The conductivity isn't settled, since the mesh of phonons is too coarse for it.", "The solution itself came to 4.07 W/(m K), as a mean over directions. That and the figures below may be far off, and count as no values. The force constants were fitted to the forces in 18 randomly displaced supercells, with Born charges found by perturbation theory with r²SCAN.", "The heat capacity is 3.54 MJ/(m³ K). In displacements as large as classical thermal motion's, the cubic forces are 18% of the harmonic ones. The strongest bonds set that figure, which says little of a loosely held atom. Over all the modes, most of which carry little heat, the phonons' widths are on average 3.2% of their frequencies. Four-phonon collisions make 8% of the scattering of those that carry the heat.", "Half of the heat is carried by phonons below 54 cm⁻¹, and nine tenths below 238, in a spectrum that reaches 885. Half is carried by free paths of over 68 nm, in modes that hold 0.18% of the heat capacity. Half is carried by phonons that are faster than 3.6 km/s, and half by those that live longer than 13 ps. These medians follow whichever modes still carry the heat, so more scattering can raise them.", "By frequency, in steps of 50 cm⁻¹ from zero, the shares of the heat are 38, 45, 4, 1, 1, 2, 2, 1 and 1%, with 4% above 450. By branch, counted from the lowest at each wavevector, the first 6 carry 21, 38, 23, 1, 0 and 0%, and the other 234 together 17%.", "These are the 8 modes with the largest shares of the heat on this mesh of 125 wavevectors, each with its number of equivalent wavevectors, its frequency, speed and lifetime, and their joint share: branch 2 at q = (1/5, 1/5, 0), ×12, 33 cm⁻¹, 3.9 km/s, 43 ps, 21.1%; branch 3 at q = (1/5, 1/5, 0), ×12, 55 cm⁻¹, 6.5 km/s, 15 ps, 19.8%; branch 1 at q = (1/5, 1/5, 0), ×12, 32 cm⁻¹, 3.9 km/s, 18 ps, 8.5%; branch 2 at q = (2/5, 1/5, 1/5), ×24, 54 cm⁻¹, 3.4 km/s, 11 ps, 6.0%; branch 1 at q = (2/5, 0, 0), ×6, 45 cm⁻¹, 3.6 km/s, 25 ps, 4.2%; branch 2 at q = (2/5, 0, 0), ×6, 45 cm⁻¹, 3.6 km/s, 25 ps, 4.2%; branch 1 at q = (2/5, 1/5, 1/5), ×24, 53 cm⁻¹, 3.4 km/s, 7.6 ps, 4.0%; branch 2 at q = (3/5, 1/5, 0), ×24, 66 cm⁻¹, 2.8 km/s, 9.1 ps, 3.0%. The modes nearest Γ also stand for the longer waves that the mesh misses, so their shares, and those of the lowest frequencies, depend on the mesh.", "It would be 6% higher without four-phonon scattering, 2% higher with one isotope of each element, and the same by relaxation times. Tunnelling between modes gives 34% of it, or 1.4 W/(m K), which is left out of the shares of the heat above. Tunnelling isn't calculated again for any figure in grains, with one isotope or without four-phonon scattering. Our own correction for the longest sound waves, which phono3py's mesh samples poorly, gives 16% of the conductivity. In grains of 100 nm, whose walls scatter every phonon, it is 2.95 W/(m K), or 72% as much.", "A separate calculation of its harmonic spectrum, by frozen waves, found no imaginary mode at its own wavevectors."]}, "run_times": {"this_property": ["Drawing of randomly displaced supercells: 5 s on 4 vCPUs (AMD EPYC).", "r²SCAN single point, 22 runs: from 25 s (240 atoms, 2 k-points) to 3.0 min (400 atoms, 2 k-points) on 16 vCPUs, summing to 23 min.", "r²SCAN DFPT permittivity and Born charges with their ground state (80 atoms, 3×3×3 k-mesh, 3×3×3 k-mesh for the density and further k-points of its own for the field's response): 50 s on 16 vCPUs (AMD EPYC).", "phono3py and FourPhonon, phonon Boltzmann transport with three-phonon scattering and randomly sampled four-phonon processes, after a fit of force constants to given forces (80 atoms, 125 three-phonon q-points): 12 min on 32 vCPUs (Intel Xeon).", "Together these used 13 vCPU-hours."]}}